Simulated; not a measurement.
{"title": "On fluorinated α-Al₂O₃(0001), with 10.2 F per nm², Al(CH₃)₃ hands one CH₃ to one Al atom that has 2 already, and leaves with one of the surface's halogen atoms", "sort": "barrier of a ligand exchange", "process": "A model of a step in thermal atomic layer etching. Materials and reagents are varied systematically, so this pair needn't be a known or workable etch.", "equation": "F* + Al(CH₃)₃ → CH₃* + AlF(CH₃)₂", "notation": "A star marks what is bound to the surface. Each gas is the one written molecule, though some would condense or form dimers, as those of Al and Ga do strongly.", "surface": "fluorinated α-Al₂O₃(0001), with 10.2 F per nm². The reacting atom is one of the top Al atoms, chosen for its bonds to F. Before any exchange it has 2 O and 2 F as neighbours, of which 1 F is terminal. Only paths that hand the ligand to that atom were searched. It already carries 2 CH₃ in place of as many of the surface's F, in the lowest form that a search with the potential and DFT's relaxations found. That state may be metastable, since DFT met a form 2.03 eV lower in which a ligand was no longer bonded to the reacting atom.", "series": [{"series": "On fluorides and fluorinated surfaces, Al(CH₃)₃ hands one CH₃ to a metal atom that has 2 already, and leaves with one of the surface's halogen atoms", "what_changes": "the surface", "here": "fluorinated α-Al₂O₃(0001), with 10.2 F per nm²"}, {"series": "On fluorinated α-Al₂O₃(0001), with 10.2 F per nm², Al(CH₃)₃ hands one CH₃ after another to one Al atom", "what_changes": "the number that the atom has already", "here": 2}], "method": {"slab": "The slab was cut from the bulk crystal, with 4 Al–O₃–Al layers, of which the lowest is held. Some of the top layer's O were each exchanged for two F, at places that were sought with the learned potential PET-MAD and ranked in r²SCAN+rVV10. Its back has the same ending, which is held too. For this record DFT relaxed all but the 42 held atoms of the slab's 160 (Al₅₆C₂H₆O₇₀F₂₆), in a periodic cell of 12.58 by 12.58 Å at 120° (1.37 nm²) that is 27.5 Å high.", "dft": "Plane-wave PAW DFT, with a cutoff of 570 eV (around which the plane waves fade out), the Γ point alone, Gaussian smearing of 0.02 eV and a dipole correction. Each gas is one molecule in a box, at the same cutoff. Structures were converged on r²SCAN+rVV10's own forces, to 0.03 eV/Å unless a doubt says otherwise, by our optimiser, in which a learned potential only chooses the next point. Each energy is then a single point with a search for lower electronic states, magnetic ones included. The values in HSE06-D3(BJ), rev-vdW-DF2, RPBE and ωB97M-V are such single points on r²SCAN+rVV10's structures, and not those methods' own minima or saddles. RPBE has no dispersion term, so can put a state that dispersion binds, as it does a large adsorbed molecule, far too high.", "search": "Paths were searched with the potential PET-MAD (PET-MAD-S 1.6, learned from r²SCAN without spin), with D3(BJ) added. From 48 choices of reacting atoms it relaxed 223 poses with the bonds half made, tried to climb from 44 of them to saddles, and drove the bonds from 20 other starts, and found 17 paths, repeats included. The choices were of these sorts: Al goes to a terminal F that isn't bonded to that Al atom; Al goes to a bridging F that isn't bonded to that Al atom. 3 of the lowest paths were then tried in DFT. The record gives one that runs downhill from the gas if there is one, and otherwise the lowest, preferring those without side reactions. Each saddle has a negative curvature in DFT, and was followed down on both sides. A lower path, or another reaction altogether, may exist. Any barrier between the gas and the path's start wasn't searched for in DFT. Where a path's products lie above its saddle, it was ranked mostly by their energy in the potential. The potential also searched for deeper bound states, from about 30 starts in which the ligand had already passed. In r²SCAN+rVV10, none had a rise to the products over 0.1 eV above the path's largest. DFT relaxed the adsorbed complex from a given start, which one of this case's own DFT runs had met and passed over.", "zero_point_terms": "They are harmonic, from the vibrations of 16 atoms at and around the reacting bonds, with all the others held. None is given for a value whose free molecule isn't wholly among those atoms.", "warnings": "The optimiser's points go through the program's interface for dynamics, which can warn of a trajectory's energy whenever the search jumps to an unrelated structure. A real change of electronic state at a given structure shows against its single point, and is then listed as a doubt."}, "known_errors": ["This sort missed our check against the temperatures at which chlorosilanes begin to exchange Cl for F on fluoride powders, which tests only an order. Over 14 cases, the path's highest point over the free reagent in r²SCAN+rVV10 put 16 of 22 like pairs (73%) in the measured order, where the mark was 75% and chance gives 50%. No other reagent or sort of surface was tested. Si(CH₃)₄, which doesn't react, lay above SiCl₄ on 5 of the 5 fluorides that have both values, where the mark was 5 of 6. No single step's measured barrier was found.", "A search with twice the effort and another seed led DFT to a highest saddle or a product over 0.1 eV lower in 8 of 28 repeated cases (by up to 1.19 eV), and to another sort of outcome in 3. On bare oxides alone, it found a lower one in 4 of 7. A finer k-mesh changed 14 cases' energies by 0.003 eV on average (0.4% of their mean size), and by at most 0.01.", "Molecules and crystals passed our check of the changes between like cases, against measured or tabulated enthalpies, which include the vibrations that these energies lack. r²SCAN+rVV10's mean errors, with their shares of the enthalpies' mean size, were 0.17 eV (5%) for 19 sublimations of halides, 0.10 eV (9%) for 13 gaseous dimers and adducts, 0.31 eV (33%) for 9 gas reactions that each exchange two to four F for Cl (half of it from InF₃ alone) and 0.33 eV (35%) for 4 reactions that form gaseous acetylacetonates. In the first two groups its values mostly lie above the enthalpies. On r²SCAN+rVV10's structures the four shares were 4, 8, 50 and 52% in HSE06-D3(BJ); 11, 10, 39 and 46% in rev-vdW-DF2; 43, 42, 41 and 53% in RPBE; 4, 5, 35 and 24% in ωB97M-V.", "Energies are electronic ones, extrapolated to no smearing, with no zero-point, thermal or entropy terms and no spin–orbit coupling. They hold for this slab and coverage, and the slab's size wasn't varied for this case."], "doubts": ["Some of these results are doubtful; see the notes after them."], "reacting_bonds": {"site_and_mechanism": "Al goes to a terminal F that isn't bonded to that Al atom", "bonds_to_form": ["C170–Al143", "Al161–F148"], "bonds_to_break": ["Al161–C170"]}, "outcome": "One saddle was found on the path. The step's largest rise is from the adsorbed complex to the products apart.", "values": [{"quantity": "barrier", "definition": "The energy of the saddle less that of the adsorbed complex. The path itself starts 0.55 eV above the latter, and no barrier between those two was calculated.", "eV": {"r²SCAN+rVV10": 2.12, "HSE06-D3(BJ)": 2.19, "rev-vdW-DF2": 2.09, "RPBE": 2.4, "ωB97M-V": 2.03}, "agreement": "The slab's 4 methods with dispersion span 0.16 eV, or 8% of r²SCAN+rVV10's value.", "zero_point_term_to_add_eV": {"r²SCAN+rVV10": 0.01}}, {"quantity": "saddle's energy from the gas", "definition": "The energy of the saddle less that of the reactants apart. It's negative where the saddle lies below the gas's level.", "eV": {"r²SCAN+rVV10": 0.75, "HSE06-D3(BJ)": 0.82, "rev-vdW-DF2": 0.97, "RPBE": 2.21, "ωB97M-V": 0.7}, "agreement": "The slab's 4 methods with dispersion agree on the sign, and span 0.27 eV, or 36% of r²SCAN+rVV10's value. RPBE, without dispersion, has the same sign as r²SCAN+rVV10."}, {"quantity": "reverse barrier", "definition": "The energy of the saddle less that of the path's end.", "eV": {"r²SCAN+rVV10": 0.22, "HSE06-D3(BJ)": 0.23, "rev-vdW-DF2": 0.19, "RPBE": 0.21, "ωB97M-V": 0.21}, "agreement": "The slab's 4 methods with dispersion span 0.04 eV, or 18% of r²SCAN+rVV10's value.", "zero_point_term_to_add_eV": {"r²SCAN+rVV10": -0.03}}, {"quantity": "largest rise", "definition": "Each method's own largest rise from one state to a later one, between the reactants and the products, among the states that it calculated. In r²SCAN+rVV10 it's from the adsorbed complex to the products apart.", "eV": {"r²SCAN+rVV10": 4.41, "HSE06-D3(BJ)": 4.36, "rev-vdW-DF2": 4.16, "RPBE": 3.58, "ωB97M-V": 4.35}, "agreement": "The slab's 4 methods with dispersion span 0.25 eV, or 6% of r²SCAN+rVV10's value."}, {"quantity": "adsorption energy", "definition": "The energy of the adsorbed complex less that of the reactants apart. It's negative where the gas binds. That state is a chemically bound adduct, with Al161–F147 formed. Only places near the reacting sites were searched.", "eV": {"r²SCAN+rVV10": -1.37, "HSE06-D3(BJ)": -1.36, "rev-vdW-DF2": -1.12, "RPBE": -0.18, "ωB97M-V": -1.33}, "agreement": "The slab's 4 methods with dispersion agree on the sign, and span 0.25 eV, or 18% of r²SCAN+rVV10's value. RPBE, without dispersion, has the same sign as r²SCAN+rVV10."}, {"quantity": "reaction energy", "definition": "The energy of the products apart less that of the reactants apart. It's negative where the step releases energy. The surface after was relaxed from this path's end, and may not be in its lowest form.", "eV": {"r²SCAN+rVV10": 3.04, "HSE06-D3(BJ)": 3.0, "rev-vdW-DF2": 3.04, "RPBE": 3.4, "ωB97M-V": 3.02}, "agreement": "The slab's 4 methods with dispersion agree on the sign, and span 0.04 eV, or 1% of r²SCAN+rVV10's value. RPBE, without dispersion, has the same sign as r²SCAN+rVV10."}, {"quantity": "reaction energy before anything leaves", "definition": "The energy of the path's end less that of the reactants apart.", "eV": {"r²SCAN+rVV10": 0.54, "HSE06-D3(BJ)": 0.59, "rev-vdW-DF2": 0.79, "RPBE": 2.0, "ωB97M-V": 0.49}, "agreement": "The slab's 4 methods with dispersion agree on the sign, and span 0.30 eV, or 56% of r²SCAN+rVV10's value. RPBE, without dispersion, has the same sign as r²SCAN+rVV10."}, {"quantity": "desorption energy of what leaves", "definition": "The energy of the products apart less that of the path's end. It includes the surface's relaxation afterwards, and no barrier to it was searched for.", "eV": {"r²SCAN+rVV10": 2.51, "HSE06-D3(BJ)": 2.4, "rev-vdW-DF2": 2.26, "RPBE": 1.4, "ωB97M-V": 2.53}, "agreement": "The slab's 4 methods with dispersion agree on the sign, and span 0.27 eV, or 11% of r²SCAN+rVV10's value. RPBE, without dispersion, has the same sign as r²SCAN+rVV10."}, {"quantity": "reaction energy once the surface has settled", "definition": "The same equation's energy, with the surface after in the lowest form that a separate search found for the ligand on that atom. It was relaxed by DFT, at a cutoff of 570 eV throughout, and no path to it was calculated. This record's doubts don't cover that form.", "eV": {"r²SCAN+rVV10": 1.21, "rev-vdW-DF2": 1.07, "RPBE": 1.17, "HSE06-D3(BJ)": 1.12, "ωB97M-V": 1.15}, "agreement": "The slab's 4 methods with dispersion agree on the sign, and span 0.14 eV, or 12% of r²SCAN+rVV10's value. RPBE, without dispersion, has the same sign as r²SCAN+rVV10."}], "notes": ["The potential also found a route to the products apart with no saddle, whose top it puts at +2.7 eV, so the gas may be able to leave without crossing this one.", "No rate is given, since the barrier or the vibrations that were calculated don't support one."], "states": {"about": "All of these are r²SCAN+rVV10's, unless a key names another method. An atom's number is its place in the cell, and a bonded neighbour is any atom within about 1.3 times the sum of the covalent radii, which at a saddle can be a mere contact. Energies count from the surface before the step, with any arriving gas far away. An imaginary wavenumber is from DFT's curvature along a direction that the optimiser's model gave, so its size is a lower limit. Stiff vibrations are the harmonic ones above 1300 cm⁻¹, of the atoms around the reacting bonds alone. A slab's gap and edges are those of the whole thin slab at its k-points, surface states and underside included, so they aren't the material's own. Where a molecule has no bound empty level, its LUMO is a state of its box. The dipole is the whole cell's, and is positive where its positive end is on top. A bond is called parted once it's over a fifth longer than at first, so its atoms can still be bonded neighbours.", "in_order": [{"state": "the surface before the step", "is": "a minimum", "stiff_vibrations_per_cm": [1509, 2928, 3047], "bonded_neighbours_Å": {"Al143": "O125 1.77, O130 1.77, C157 1.92, C153 2.31, H156 2.00, H154 2.00", "F148": "Al142 1.63"}, "bader_charges_e": {"Al143": 2.48, "F148": -0.87}, "gap_eV": {"r²SCAN+rVV10": 5.5, "HSE06-D3(BJ)": 6.36}, "band_edges_from_the_vacuum_eV": {"r²SCAN+rVV10": {"highest_filled": -8.6, "lowest_empty": -3.1}, "HSE06-D3(BJ)": {"highest_filled": -9.27, "lowest_empty": -2.91}}, "dipole_e_Å": 0.46}, {"state": "the arriving gas", "is": "a molecule of AlC₃H₉", "lengths_Å": {"Al161–C170": 1.95}, "stiff_vibrations_per_cm": [1444, 1447, 3006, 3069, 3097], "bonded_neighbours_Å": {"Al161": "C162 1.95, C166 1.95, C170 1.95", "C170": "H173 1.09, H171 1.09, H172 1.10, Al161 1.95"}, "bader_charges_e": {"Al161": 2.35, "C170": -0.75}, "homo_lumo_gap_eV": {"r²SCAN+rVV10": 5.76, "HSE06-D3(BJ)": 6.42}}, {"state": "the adsorbed complex", "is": "a minimum off the path, the lowest that was found with the gas whole, which may lie at another site", "energy_eV": -1.37, "lengths_Å": {"Al161–C170": 1.93, "Al161–F147": 1.82, "C166–Al140": 2.06}, "stiff_vibrations_per_cm": [1441, 1445, 1509, 2927, 3010, 3038, 3085, 3091], "bonded_neighbours_Å": {"Al140": "O121 1.77, O133 1.77, F147 1.79, F134 2.33, C166 2.06", "F147": "Al140 1.79, Al161 1.82", "Al161": "F147 1.82, C170 1.93, C162 1.94, C166 2.21", "C166": "H168 1.09, H169 1.10, H167 1.11, Al140 2.06, Al161 2.21", "C170": "H173 1.09, H171 1.09, H172 1.09, Al161 1.93"}, "bader_charges_e": {"Al140": 2.57, "F147": -0.93, "Al161": 2.42, "C166": -0.89, "C170": -0.77, "sum over the atoms from the gas": 0.12}, "gap_eV": {"r²SCAN+rVV10": 5.04, "HSE06-D3(BJ)": 5.89}, "dipole_e_Å": 1.18, "other_bonds_since_the_reactants": "Al140–C166 and F147–Al161 formed, and F134–Al140 parted"}, {"state": "the path's start", "is": "a minimum", "energy_eV": -0.82, "lengths_Å": {"C170–Al143": 3.58, "Al161–F148": 4.14, "Al161–C170": 1.98}, "other_bonds_since_the_reactants": "F147–Al161 formed"}, {"state": "the saddle", "is": "a saddle", "energy_eV": 0.75, "lengths_Å": {"C170–Al143": 2.01, "Al161–F148": 2.3, "Al161–C170": 2.99}, "angles_deg": {"Al161–C170–Al143": 141, "C170–Al161–F148": 71}, "imaginary_wavenumber_per_cm": 96, "stiff_vibrations_per_cm": [1443, 1458, 1506, 2988, 3056, 3073, 3104, 3232], "bonded_neighbours_Å": {"Al143": "O125 1.87, O130 1.93, C157 1.97, C170 2.01", "F148": "Al142 1.70, Al161 2.30", "Al161": "F147 1.91, F148 2.30, C166 1.92, C162 1.93", "C170": "H171 1.09, H173 1.10, H172 1.10, Al143 2.01"}, "bader_charges_e": {"Al143": 2.47, "F148": -0.91, "Al161": 2.4, "C170": -0.63}, "gap_eV": {"r²SCAN+rVV10": 3.7, "HSE06-D3(BJ)": 4.46}, "dipole_e_Å": 1.2, "other_bonds_since_the_reactants": "F147–Al161 formed, and Al143–C153 and Al143–H156 parted"}, {"state": "the path's end", "is": "a minimum", "energy_eV": 0.54, "lengths_Å": {"C170–Al143": 1.97, "Al161–F148": 1.92, "Al161–C170": 3.97}, "stiff_vibrations_per_cm": [1454, 1468, 1503, 3000, 3066, 3092, 3097, 3248], "bonded_neighbours_Å": {"Al143": "O130 1.90, O125 1.91, C170 1.97, C157 1.98", "F148": "Al142 1.74, Al161 1.92", "Al161": "F147 1.92, F148 1.92, C166 1.92, C162 1.92", "C170": "H173 1.09, H172 1.09, H171 1.10, Al143 1.97"}, "bader_charges_e": {"Al143": 2.47, "F148": -0.92, "Al161": 2.45, "C170": -0.69}, "gap_eV": {"r²SCAN+rVV10": 3.66, "HSE06-D3(BJ)": 4.46}, "dipole_e_Å": 1.2, "other_bonds_since_the_reactants": "Al111–C153 and F147–Al161 formed, and Al143–C153 and Al143–H156 parted"}, {"state": "the surface after the step", "is": "a minimum", "lengths_Å": {"C170–Al143": 1.95}, "stiff_vibrations_per_cm": [1449, 1460, 1488, 3008, 3076, 3081, 3088, 3246], "bonded_neighbours_Å": {"Al143": "O125 1.87, O130 1.88, C170 1.95, C157 2.09", "C170": "H173 1.09, H172 1.09, H171 1.09, Al143 1.95"}, "bader_charges_e": {"Al143": 2.47, "C170": -0.74}, "gap_eV": {"r²SCAN+rVV10": 4.48, "HSE06-D3(BJ)": 5.29}, "band_edges_from_the_vacuum_eV": {"r²SCAN+rVV10": {"highest_filled": -7.54, "lowest_empty": -3.06}, "HSE06-D3(BJ)": {"highest_filled": -8.16, "lowest_empty": -2.86}}, "dipole_e_Å": 0.43, "other_bonds_since_the_reactants": "O87–Al142, O98–Al142, O103–Al142, Al111–C153 and Al145–C157 formed, and F137–Al145, Al143–C153 and Al143–H156 parted"}, {"state": "the leaving gas", "is": "a molecule of AlC₂H₆F", "lengths_Å": {"Al161–F148": 1.66}, "bonded_neighbours_Å": {"F148": "Al161 1.66", "Al161": "F148 1.66, C162 1.94, C166 1.94"}, "bader_charges_e": {"F148": -0.89, "Al161": 2.41}, "homo_lumo_gap_eV": {"r²SCAN+rVV10": 6.15, "HSE06-D3(BJ)": 6.7}}]}, "structures": {"about": "Positions in Å of the reacting groups and the atoms that hold them, with the vacuum along +z. The minima and saddles are r²SCAN+rVV10's. The slab is periodic in its plane, so two bonded atoms may be printed a cell apart.", "the path's start": "O125 6.86 0.38 14.75; O130 4.06 -0.08 14.75; Al142 9.84 -0.69 15.51; Al143 5.42 0.40 15.80; F147 8.83 4.51 17.06; F148 9.78 -0.47 17.13; C153 4.89 2.65 15.57; H154 5.94 2.33 15.66; H156 4.16 1.95 16.02; C157 5.35 -0.39 17.55; Al161 9.02 3.30 18.65; C162 8.79 4.54 20.14; H163 7.88 5.14 20.03; H164 8.72 4.03 21.10; H165 9.63 5.24 20.22; C166 10.79 2.66 18.09; H167 11.52 3.47 18.02; H168 11.22 1.93 18.78; H169 10.77 2.15 17.12; C170 7.52 2.13 18.13; H171 6.56 2.66 18.08; H172 7.69 1.62 17.17; H173 7.38 1.32 18.86", "the saddle": "O125 6.88 0.28 14.75; O130 4.11 -0.05 14.80; Al142 9.78 -0.63 15.47; Al143 5.56 0.13 16.07; F147 9.08 3.37 17.10; F148 9.41 -0.06 17.03; C153 4.94 2.74 15.37; H154 5.85 2.17 15.35; H156 4.17 2.07 15.77; C157 4.98 -1.31 17.28; Al161 9.36 1.88 18.27; C162 8.36 2.18 19.90; H163 7.55 2.89 19.78; H164 7.93 1.26 20.30; H165 9.06 2.57 20.65; C166 11.25 1.57 18.31; H167 11.82 2.43 18.67; H168 11.41 0.76 19.03; H169 11.71 1.24 17.38; C170 6.56 1.22 17.43; H171 6.01 1.81 18.16; H172 7.27 1.89 16.93; H173 7.10 0.44 17.99", "the path's end": "O125 6.87 0.27 14.83; O130 4.09 -0.08 14.83; Al142 9.81 -0.62 15.43; Al143 5.48 0.06 16.11; F147 9.24 3.03 17.03; F148 9.48 0.04 17.01; C153 4.97 2.76 15.27; H154 5.83 2.12 15.30; H156 4.18 2.12 15.65; C157 5.15 -1.57 17.19; Al161 9.73 1.55 18.16; C162 8.49 1.60 19.63; H163 7.63 2.26 19.51; H164 8.10 0.61 19.88; H165 9.06 1.95 20.50; C166 11.61 1.29 18.45; H167 12.17 2.16 18.80; H168 11.64 0.54 19.26; H169 12.18 0.86 17.62; C170 5.80 1.30 17.61; H171 4.87 1.76 17.97; H172 6.50 2.12 17.45; H173 6.17 0.71 18.45"}, "notes_on_the_results": {"doubts": ["The path's start lies 0.55 eV above the adsorbed complex. No path up to it was converged, so a higher saddle may lie there.", "By the surface after the step, O87–Al142, O98–Al142 and O103–Al142 formed too. The equation doesn't show that, and the energies include it.", "Another proposed path, which might be lower, came to nothing in DFT. The path has a hump, at which no saddle was found.", "In the adsorbed complex, from which the barrier counts, the gas is bonded to Al140 and F147 and not to the reacting site. In r²SCAN+rVV10 0.55 eV of that value is its move from there to the path's start.", "This path leaves the surface 1.83 eV above its lowest form, so its reaction energy, and any rise to its products, overstate what the exchange has to cost."]}, "run_times": ["search for low forms with the learned potential PET-MAD and D3(BJ), 3 runs (157 to 163 atoms): 1,533 to 4,482 s each on 16 vCPUs (AMD EPYC, Intel Xeon).", "r²SCAN+rVV10 relaxation, with the learned potential PET-MAD choosing the steps, 20 runs (154 to 173 atoms): 52 to 810 s each on 16 vCPUs (AMD EPYC, Intel Xeon).", "r²SCAN+rVV10 single point, with a search for lower electronic states, 22 runs (154 to 173 atoms): 65 to 232 s each on 16 vCPUs (AMD EPYC, AMD EPYC 9755, Intel Xeon, Intel Xeon 6975P-C).", "search for a molecule's low forms with the learned potential OrbMol-v2, 2 runs (10 to 13 atoms): 18 s each on 8 vCPUs (AMD EPYC).", "search for the step's paths with the learned potential PET-MAD and D3(BJ) (173 atoms): 6,703 s on 16 vCPUs (Intel Xeon).", "r²SCAN+rVV10 relaxation of a molecule in the DFT code, with the learned potential PET-MAD choosing the steps, 3 runs (10 to 13 atoms): 21 to 57 s each on 8 vCPUs (AMD EPYC, Intel Xeon).", "r²SCAN+rVV10 single point of a molecule in the DFT code, with a search for lower electronic states, 5 runs (10 to 13 atoms): 26 to 59 s each on 8 vCPUs (AMD EPYC, AMD EPYC 9755).", "r²SCAN+rVV10 search for saddles and their ends in the DFT code, with the learned potential PET-MAD choosing the steps (173 atoms): 6,513 s on 16 vCPUs (AMD EPYC).", "rev-vdW-DF2 single point of a molecule in the DFT code, with a search for lower electronic states, 4 runs (10 to 13 atoms): 19 to 33 s each on 8 vCPUs (AMD EPYC, AMD EPYC 9755).", "RPBE single point of a molecule in the DFT code, with a search for lower electronic states, 4 runs (10 to 13 atoms): 11 to 36 s each on 8 vCPUs (AMD EPYC, Intel Xeon).", "HSE06-D3(BJ) single point of a molecule in the DFT code, with a search for lower electronic states, 4 runs (10 to 13 atoms): 29 to 69 s each on 8 vCPUs (AMD EPYC, AMD EPYC 9755).", "ωB97M-V single point of a molecule in the DFT code, with a search for lower electronic states, 2 runs (10 to 13 atoms): 118 to 199 s each on 8 vCPUs (AMD EPYC, AMD EPYC 9755).", "rev-vdW-DF2 single point, with a search for lower electronic states, 5 runs (154 to 173 atoms): 51 to 99 s each on 16 vCPUs (AMD EPYC, AMD EPYC 9755, Intel Xeon).", "RPBE single point, with a search for lower electronic states, 5 runs (154 to 173 atoms): 34 to 88 s each on 16 vCPUs (AMD EPYC, AMD EPYC 9755, Intel Xeon).", "HSE06-D3(BJ) single point, with a search for lower electronic states, 2 runs (160 to 173 atoms): 16 to 24 s each on one H100.", "ωB97M-V single point, with a search for lower electronic states, 2 runs (160 to 173 atoms): 39 s each on one H100.", "rev-vdW-DF2 single points on 4 structures in the DFT code, with a search for lower electronic states (173 atoms): 310 s on 16 vCPUs (Intel Xeon).", "RPBE single points on 4 structures in the DFT code, with a search for lower electronic states (173 atoms): 195 s on 16 vCPUs (Intel Xeon 6975P-C).", "HSE06-D3(BJ) single points on 4 structures in the DFT code, with a search for lower electronic states (173 atoms): 62 s on one H100.", "ωB97M-V single points on 4 structures in the DFT code, with a search for lower electronic states (173 atoms): 139 s on one H100.", "r²SCAN+rVV10 force constants by finite differences in the DFT code, 6 runs (160 to 173 atoms): 700 to 1,769 s each on 16 vCPUs (AMD EPYC, AMD EPYC 9755).", "r²SCAN+rVV10 force constants by finite differences in the DFT code, 2 runs (10 to 13 atoms): 168 to 181 s each on 8 vCPUs (AMD EPYC, AMD EPYC 9755).", "search for bound states with the learned potential PET-MAD and D3(BJ), 2 runs (173 atoms): 600 to 654 s each on 16 vCPUs (AMD EPYC).", "HSE06-D3(BJ) single point, with a search for lower electronic states, 3 runs (154 to 163 atoms): 17 to 18 s each on one H200.", "ωB97M-V single point, with a search for lower electronic states, 3 runs (154 to 163 atoms): 31 to 42 s each on one H200.", "r²SCAN+rVV10 relaxation of a molecule in the DFT code, with the learned potential OrbMol-v2 choosing the steps, 2 runs (10 to 13 atoms): 20 to 28 s each on 16 vCPUs (AMD EPYC).", "a run of the DFT code that needed more memory, 2 runs (10 to 13 atoms): 31 to 49 s each on 8 vCPUs (AMD EPYC).", "ωB97M-V single point of a molecule in the DFT code, with a search for lower electronic states, 2 runs (10 to 13 atoms): 19 s each on one H200."]}